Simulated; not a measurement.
{"formula": "ZrBi2", "space_group": "Pnnm", "property": "plasma frequency and Fermi velocity", "method": {"name": "r²SCAN+rVV10", "program": "The DFT code and BoltzTraP2 26.3.1", "known_error": "In our tests on 28 metals, its plasma frequencies missed the measured ones by 13% in the median and were mostly too high, most of all in the magnets Fe and FeSn, at 1.7 and 2.6 times the measured."}, "notes": ["BoltzTraP2 interpolated the bands from 405 irreducible k-points. The sums over the Fermi surface are at 300 K, without spin–orbit coupling. The plasma frequency is Drude's, unscreened. All electrons are taken to have one mean free path λ, which isn't calculated. Correlations that make electrons heavier are left out."], "caution": "The crystal's structure or ground state is in some doubt; see the notes after the results.", "structure": {"cell": {"a": 10.303, "b": 15.545, "c": 4.024}, "sites": [["Zr", "4g", 0.0214, 0.2488, 0], ["Zr", "4g", 0.1639, 0.506, 0], ["Bi", "4g", 0.122, 0.0571, 0], ["Bi", "4g", 0.2671, 0.6995, 0], ["Bi", "4g", 0.344, 0.348, 0], ["Bi", "4g", 0.4875, 0.8944, 0]], "relaxed_in": "r²SCAN+rVV10", "starting_structure": "a calculated one from the Materials Project"}, "values": {"plasma_frequency_eV": 1.53, "rms_fermi_velocity_1e5_m_per_s": 3.44, "resistivity_times_mean_free_path_1e-16_ohm_m2": 79.9, "lowest_plasma_frequency_eV": 1.22, "highest_plasma_frequency_eV": 1.81, "resistivity_times_mean_free_path_along_best_axis_1e-16_ohm_m2": 60.6, "resistivity_times_mean_free_path_along_worst_axis_1e-16_ohm_m2": 131}, "ground_state": {"method": "r²SCAN+rVV10", "program": "dft", "energy_above_hull_meV_per_atom": 0, "magnetic_order": "none"}, "notes_on_the_results": {"notes": ["The plasma frequency is 1.81 eV along b, 1.50 along c and 1.22 along a, with a root mean square of 1.53. On their own k-mesh, these sums have 0.20 states per eV and atom at the Fermi level.", "The resistivity times λ is 60.6 × 10⁻¹⁶ Ω m² along b, 74.5 along c and 131 along a, with a harmonic mean of 79.9.", "The remaining notes are on the crystal's structure and ground state.", "Learned potentials relaxed some other structures of this formula and put them higher, and DFT didn't calculate them, so one may still be lower.", "Spin–orbit coupling takes the ground state's density of states at the Fermi level from 0.21 to 0.25 per eV per atom."]}, "run_times": {"this_property": ["r²SCAN+rVV10 single point with band energies, 7 runs (24 atoms, 72 k-points): from 26 s (bands at 36 k-points) to 2.3 min (bands at 320 k-points) on 16 vCPUs (AMD EPYC), summing to 11 min.", "BoltzTraP2, band interpolation and Boltzmann transport, 4 runs (24 atoms, 11 bands): from 2 s (36 irreducible k-points) to 3 s (405 irreducible k-points) on 4 vCPUs (AMD EPYC), summing to 9 s.", "Together these used 2.9 vCPU-hours."]}}